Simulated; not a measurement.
{"series": "Guests making the same hops into vacancies of amorphous W₂C: hop 2, between sites of W", "what_changes": "the guest", "about": "These values are gathered from the members' own records, and the series may have further members that aren't given here. A pair of members is compared in the methods that have both. The methods disagree on it if two put it in opposite orders, each by more than any stated margin, and it's otherwise too close to tell if one is within that margin. Signs are counted likewise. A percentage is null where the mean size is within the margin. Agreement between methods doesn't show that they're right.", "quantities": [{"quantity": "the energy of putting the guest on that site, against both elements, in eV", "methods_and_checks": ["Plane-wave PAW DFT, on paths that a learned potential proposed, in cells of 100 to 120 atoms that learned potentials quenched. The other methods are single points on them, and PBEsol's and RPBE's are scaled to their own volumes. This sort of host hasn't been checked. In metallic glasses, changes between guests in the main method's mean activation over the host's own atom missed those in measured activation energies of diffusion by 105% of their size. Sites differ, and one guest's barriers in one host scatter by a median 60% of their mean."], "members": [{"member": "Li", "r²SCAN": -0.5, "PBEsol": -0.22, "RPBE": -0.39}, {"member": "Be", "r²SCAN": -0.76, "PBEsol": -0.54, "RPBE": -0.73}, {"member": "B", "r²SCAN": -0.32, "PBEsol": -0.16, "RPBE": -0.29}, {"member": "Na", "r²SCAN": 1.86, "PBEsol": 2.27, "RPBE": 2.18}, {"member": "Mg", "r²SCAN": 0.21, "PBEsol": 0.47, "RPBE": 0.37}, {"member": "Al", "PBEsol": -0.22, "RPBE": -0.28}, {"member": "Si", "r²SCAN": -0.58, "PBEsol": -0.59, "RPBE": -0.55}, {"member": "P", "r²SCAN": -0.51, "PBEsol": -0.58, "RPBE": -0.43}, {"member": "K", "r²SCAN": 5.19, "PBEsol": 5.37, "RPBE": 5.47}, {"member": "Ti", "r²SCAN": -1.86, "PBEsol": -1.71, "RPBE": -1.64}, {"member": "V", "r²SCAN": -1.39, "PBEsol": -1.21, "RPBE": -1.23}, {"member": "Cr"}, {"member": "Mn"}, {"member": "Fe"}, {"member": "Co"}, {"member": "Ni"}, {"member": "Cu", "r²SCAN": 0.03, "PBEsol": 0.19, "RPBE": 0.09}, {"member": "Zn", "r²SCAN": 0.16, "PBEsol": 0.36}, {"member": "Ga", "r²SCAN": 0.0, "PBEsol": 0.13, "RPBE": 0.14}, {"member": "Ge", "r²SCAN": 0.33, "PBEsol": 0.29, "RPBE": 0.36}, {"member": "Y", "r²SCAN": 1.16, "PBEsol": 1.14, "RPBE": 1.18}, {"member": "Zr", "r²SCAN": -0.66, "PBEsol": -0.57, "RPBE": -0.56}, {"member": "Nb", "r²SCAN": -0.86, "PBEsol": -0.73, "RPBE": -0.76}, {"member": "Mo", "r²SCAN": -0.31, "PBEsol": -0.27, "RPBE": -0.29}, {"member": "Ru", "r²SCAN": -0.05, "PBEsol": 0.12, "RPBE": -0.06}, {"member": "Rh", "r²SCAN": -0.45, "PBEsol": -0.26, "RPBE": -0.41}, {"member": "Pd", "r²SCAN": 0.08, "PBEsol": 0.15, "RPBE": 0.09}, {"member": "Ag", "r²SCAN": 1.7, "PBEsol": 1.72, "RPBE": 1.71}, {"member": "In", "r²SCAN": 2.1, "PBEsol": 2.22, "RPBE": 2.22}, {"member": "Sn", "r²SCAN": 2.04, "PBEsol": 2.12, "RPBE": 2.1}, {"member": "Sb", "r²SCAN": 2.38, "PBEsol": 2.33, "RPBE": 2.35}, {"member": "La", "r²SCAN": 2.99, "PBEsol": 2.96, "RPBE": 2.89}, {"member": "Hf", "r²SCAN": -0.85, "PBEsol": -0.71, "RPBE": -0.64}, {"member": "Re", "r²SCAN": 0.28, "PBEsol": 0.32, "RPBE": 0.26}, {"member": "Ir", "r²SCAN": -0.25, "PBEsol": -0.03, "RPBE": -0.23}, {"member": "Pt", "r²SCAN": -0.2, "PBEsol": -0.04, "RPBE": -0.17}, {"member": "Au", "r²SCAN": 1.28, "PBEsol": 1.3, "RPBE": 1.27}, {"member": "Bi", "r²SCAN": 4.09, "PBEsol": 4.0, "RPBE": 3.99}]}, {"quantity": "the guest's binding to the vacancy, positive where they attract, in eV", "methods_and_checks": ["Plane-wave PAW DFT, on paths that a learned potential proposed, in cells of 100 to 120 atoms that learned potentials quenched. The other methods are single points on them, and PBEsol's and RPBE's are scaled to their own volumes. This sort of host hasn't been checked. In metallic glasses, changes between guests in the main method's mean activation over the host's own atom missed those in measured activation energies of diffusion by 105% of their size. Sites differ, and one guest's barriers in one host scatter by a median 60% of their mean."], "members": [{"member": "Li", "r²SCAN": -1.1, "PBEsol": -1.09, "RPBE": -1.02}, {"member": "Be", "r²SCAN": -1.41, "PBEsol": -1.46, "RPBE": -1.37}, {"member": "B", "note": "Its record lists a doubt.", "r²SCAN": -1.29, "PBEsol": -1.29, "RPBE": -1.19}, {"member": "Na", "r²SCAN": -0.56, "PBEsol": -0.53, "RPBE": -0.4}, {"member": "Mg", "r²SCAN": -0.59, "PBEsol": -0.58, "RPBE": -0.5}, {"member": "Al", "PBEsol": -0.76, "RPBE": -0.75}, {"member": "Si", "r²SCAN": -1.5, "PBEsol": -1.37, "RPBE": -1.38}, {"member": "P", "r²SCAN": -1.54, "PBEsol": -1.44, "RPBE": -1.42}, {"member": "K", "note": "The guest's places with and without the vacancy are 1.8 Å apart, so the difference between two sites would count as binding."}, {"member": "Ti", "r²SCAN": -0.33, "PBEsol": -0.34, "RPBE": -0.27}, {"member": "V", "r²SCAN": -0.41, "PBEsol": -0.42, "RPBE": -0.38}, {"member": "Cr"}, {"member": "Mn"}, {"member": "Fe"}, {"member": "Co"}, {"member": "Ni"}, {"member": "Cu", "r²SCAN": -1.16, "PBEsol": -1.2, "RPBE": -1.1}, {"member": "Zn", "r²SCAN": -1.17, "PBEsol": -1.13, "RPBE": -1.07}, {"member": "Ga", "r²SCAN": -1.27, "PBEsol": -1.17, "RPBE": -1.14}, {"member": "Ge", "r²SCAN": -1.38, "PBEsol": -1.24, "RPBE": -1.21}, {"member": "Y", "note": "Its record lists a doubt.", "PBEsol": 0.7, "RPBE": 0.74}, {"member": "Zr", "PBEsol": 0.29, "RPBE": 0.31}, {"member": "Nb", "r²SCAN": 0.04, "PBEsol": 0.04, "RPBE": 0.05}, {"member": "Mo", "r²SCAN": -0.04, "PBEsol": -0.06, "RPBE": -0.05}, {"member": "Ru", "r²SCAN": -0.41, "PBEsol": -0.46, "RPBE": -0.44}, {"member": "Rh", "r²SCAN": -0.7, "PBEsol": -0.74, "RPBE": -0.69}, {"member": "Pd", "PBEsol": -0.76, "RPBE": -0.69}, {"member": "Ag", "r²SCAN": -0.71, "PBEsol": -0.68, "RPBE": -0.62}, {"member": "In", "r²SCAN": -0.43, "PBEsol": -0.38, "RPBE": -0.41}, {"member": "Sn", "r²SCAN": -0.64, "PBEsol": -0.51, "RPBE": -0.5}, {"member": "Sb", "r²SCAN": -0.69, "PBEsol": -0.55, "RPBE": -0.53}, {"member": "La", "note": "The guest's places with and without the vacancy are 1.6 Å apart, so the difference between two sites might count as binding."}, {"member": "Hf", "r²SCAN": 0.19, "PBEsol": 0.2, "RPBE": 0.24}, {"member": "Re", "r²SCAN": 0.04, "PBEsol": 0.04, "RPBE": 0.0}, {"member": "Ir", "r²SCAN": -0.7, "PBEsol": -0.74, "RPBE": -0.69}, {"member": "Pt", "r²SCAN": -0.82, "PBEsol": -0.78, "RPBE": -0.73}, {"member": "Au", "r²SCAN": -0.78, "PBEsol": -0.74, "RPBE": -0.68}, {"member": "Bi", "r²SCAN": -0.18, "PBEsol": -0.05, "RPBE": -0.04}]}, {"quantity": "the hop's barrier, in eV", "methods_and_checks": ["Plane-wave PAW DFT, on paths that a learned potential proposed, in cells of 100 to 120 atoms that learned potentials quenched. The other methods are single points on them, and PBEsol's and RPBE's are scaled to their own volumes. This sort of host hasn't been checked. In metallic glasses, changes between guests in the main method's mean activation over the host's own atom missed those in measured activation energies of diffusion by 105% of their size. Sites differ, and one guest's barriers in one host scatter by a median 60% of their mean."], "members": [{"member": "Li", "r²SCAN": 0.2, "PBEsol": 0.21, "RPBE": 0.19}, {"member": "Be", "r²SCAN": 0.52, "PBEsol": 0.32, "RPBE": 0.48}, {"member": "B", "note": "Its record lists a doubt.", "r²SCAN": 1.45, "PBEsol": 1.36, "RPBE": 1.44}, {"member": "Na", "r²SCAN": 0.27, "PBEsol": 0.22, "RPBE": 0.24}, {"member": "Mg", "r²SCAN": 0.46, "PBEsol": 0.37, "RPBE": 0.43}, {"member": "Al", "r²SCAN": 0.55, "PBEsol": 0.47, "RPBE": 0.48}, {"member": "Si", "r²SCAN": 1.04, "PBEsol": 0.96, "RPBE": 0.99}, {"member": "P", "r²SCAN": 1.4, "PBEsol": 1.4, "RPBE": 1.31}, {"member": "K", "note": "From both sites the guest relaxed to within 1 Å of one place, so it makes no hop between them."}, {"member": "Ti", "r²SCAN": 0.6, "PBEsol": 0.6, "RPBE": 0.62}, {"member": "V", "r²SCAN": 0.85, "PBEsol": 0.84, "RPBE": 0.81}, {"member": "Cr"}, {"member": "Mn"}, {"member": "Fe"}, {"member": "Co"}, {"member": "Ni"}, {"member": "Cu", "r²SCAN": 0.58, "PBEsol": 0.46, "RPBE": 0.55}, {"member": "Zn", "r²SCAN": 0.64, "PBEsol": 0.52, "RPBE": 0.56}, {"member": "Ga", "r²SCAN": 0.79, "PBEsol": 0.66, "RPBE": 0.68}, {"member": "Ge", "r²SCAN": 1.0, "PBEsol": 0.86, "RPBE": 0.89}, {"member": "Y", "note": "Its record lists a doubt.", "r²SCAN": 0.16, "PBEsol": 0.14, "RPBE": 0.17}, {"member": "Zr", "r²SCAN": 0.36, "PBEsol": 0.36, "RPBE": 0.37}, {"member": "Nb", "r²SCAN": 0.68, "PBEsol": 0.65, "RPBE": 0.68}, {"member": "Mo", "r²SCAN": 1.04, "PBEsol": 0.98, "RPBE": 1.0}, {"member": "Ru", "r²SCAN": 1.09, "PBEsol": 0.91, "RPBE": 0.97}, {"member": "Rh", "r²SCAN": 1.08, "PBEsol": 0.93, "RPBE": 0.97}, {"member": "Pd", "r²SCAN": 0.83, "PBEsol": 0.7, "RPBE": 0.76}, {"member": "Ag", "PBEsol": 0.66, "RPBE": 0.69}, {"member": "In", "r²SCAN": 0.72, "PBEsol": 0.61, "RPBE": 0.64}, {"member": "Sn", "r²SCAN": 0.75, "PBEsol": 0.61, "RPBE": 0.68}, {"member": "Sb", "r²SCAN": 0.86, "PBEsol": 0.7, "RPBE": 0.78}, {"member": "La", "note": "From both sites the guest relaxed to within 1 Å of one place, so it makes no hop between them."}, {"member": "Hf", "r²SCAN": 0.41, "PBEsol": 0.44, "RPBE": 0.41}, {"member": "W", "r²SCAN": 1.02, "PBEsol": 0.95, "RPBE": 0.97}, {"member": "Re", "r²SCAN": 1.31, "PBEsol": 1.23, "RPBE": 1.22}, {"member": "Ir", "r²SCAN": 1.38, "PBEsol": 1.17, "RPBE": 1.25}, {"member": "Pt", "r²SCAN": 1.12, "PBEsol": 0.95, "RPBE": 1.03}, {"member": "Au", "r²SCAN": 1.1, "PBEsol": 0.95, "RPBE": 0.99}, {"member": "Bi", "r²SCAN": 0.66, "PBEsol": 0.5, "RPBE": 0.54}]}, {"quantity": "the energy of forming the vacancy beside the guest and making the hop, over that for the host's own atom, in eV", "methods_and_checks": ["Plane-wave PAW DFT, on paths that a learned potential proposed, in cells of 100 to 120 atoms that learned potentials quenched. The other methods are single points on them, and PBEsol's and RPBE's are scaled to their own volumes. This sort of host hasn't been checked. In metallic glasses, changes between guests in the main method's mean activation over the host's own atom missed those in measured activation energies of diffusion by 105% of their size. Sites differ, and one guest's barriers in one host scatter by a median 60% of their mean."], "members": [{"member": "Li", "r²SCAN": 0.28, "RPBE": 0.23}, {"member": "Be", "r²SCAN": 0.91, "PBEsol": 0.82, "RPBE": 0.88}, {"member": "B", "note": "Its record lists a doubt.", "r²SCAN": 1.72, "PBEsol": 1.7, "RPBE": 1.66}, {"member": "Na", "r²SCAN": -0.18, "PBEsol": -0.2, "RPBE": -0.33}, {"member": "Mg", "r²SCAN": 0.02, "PBEsol": 0.0, "RPBE": -0.04}, {"member": "Al", "PBEsol": 0.28, "RPBE": 0.25}, {"member": "Si", "r²SCAN": 1.52, "PBEsol": 1.38, "RPBE": 1.4}, {"member": "P", "r²SCAN": 1.92, "PBEsol": 1.88, "RPBE": 1.76}, {"member": "K", "note": "From both sites the guest relaxed to within 1 Å of one place, so it makes no hop between them."}, {"member": "Ti", "r²SCAN": -0.09, "PBEsol": -0.01, "RPBE": -0.08}, {"member": "V", "r²SCAN": 0.24, "PBEsol": 0.31, "RPBE": 0.22}, {"member": "Cr"}, {"member": "Mn"}, {"member": "Fe"}, {"member": "Co"}, {"member": "Ni"}, {"member": "Cu", "r²SCAN": 0.72, "PBEsol": 0.71, "RPBE": 0.68}, {"member": "Zn", "r²SCAN": 0.79, "PBEsol": 0.7, "RPBE": 0.66}, {"member": "Ga", "r²SCAN": 1.04, "PBEsol": 0.87, "RPBE": 0.85}, {"member": "Ge", "r²SCAN": 1.36, "PBEsol": 1.15, "RPBE": 1.13}, {"member": "Y", "note": "Its record lists a doubt.", "r²SCAN": -1.63, "PBEsol": -1.51, "RPBE": -1.54}, {"member": "Zr", "r²SCAN": -0.96, "PBEsol": -0.88, "RPBE": -0.9}, {"member": "Nb", "r²SCAN": -0.38, "RPBE": -0.34}, {"member": "Mo", "r²SCAN": 0.07, "PBEsol": 0.09, "RPBE": 0.08}, {"member": "Ru", "r²SCAN": 0.47, "PBEsol": 0.42, "RPBE": 0.44}, {"member": "Rh", "r²SCAN": 0.75, "PBEsol": 0.72, "RPBE": 0.69}, {"member": "Pd", "r²SCAN": 0.58, "PBEsol": 0.51, "RPBE": 0.48}, {"member": "Ag", "r²SCAN": 0.46, "PBEsol": 0.39, "RPBE": 0.34}, {"member": "In", "r²SCAN": 0.12, "PBEsol": 0.03, "RPBE": 0.07}, {"member": "Sn", "r²SCAN": 0.36, "PBEsol": 0.17, "RPBE": 0.2}, {"member": "Sb", "r²SCAN": 0.53, "RPBE": 0.34}, {"member": "La", "note": "From both sites the guest relaxed to within 1 Å of one place, so it makes no hop between them."}, {"member": "Hf", "r²SCAN": -0.8, "PBEsol": -0.7, "RPBE": -0.79}, {"member": "Re", "r²SCAN": 0.25, "PBEsol": 0.25, "RPBE": 0.26}, {"member": "Ir", "r²SCAN": 1.05, "PBEsol": 0.95, "RPBE": 0.97}, {"member": "Pt", "r²SCAN": 0.92, "PBEsol": 0.78, "RPBE": 0.79}, {"member": "Au", "r²SCAN": 0.85, "PBEsol": 0.74, "RPBE": 0.7}, {"member": "Bi", "r²SCAN": -0.18, "PBEsol": -0.4, "RPBE": -0.39}]}]}